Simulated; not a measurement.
{"formula": "La2Ag12Al5", "space_group": "R-3m", "property": "optical response and colour of a metal", "method": {"name": "r²SCAN", "program": "dft", "known_error": "In our tests on 21 metals, its reflectance near 633 nm missed the measured one by 4 percentage points in the median, but by 19 to 28 in copper, TiN and AuAl₂, and in an earlier test by 38 in VN."}, "notes": ["The spectrum is that of independent particles, without local fields or spin–orbit coupling. The free electrons' damping isn't calculated, but taken as 0.1 eV. The transitions between bands are smeared by 0.1 eV, and their lifetimes, which would smooth peaks and dips, are left out.", "A reflectance is a flat surface's at normal incidence, and the colour is that of its mirror reflection in daylight. They and ε are means over polarisations. The film is free-standing and has that mean ε, and the sunlight is AM1.5G. The sphere is far smaller than the wavelength, and a value for a range is a mean over photon energy.", "r²SCAN puts the filled d bands of Ag too high, so any transitions from them begin too low, in a true metal by some tenths of an eV. r²SCAN misplaces the f levels of La, so the transitions from or to them are unreliable.", "The lowest plasmon is taken as the first energy at which ε₁ rises through zero with an ε₂ under 2, or under 5 if that zero is sharp. The strongest peak of energy loss can lie far higher. Over 8 eV ε₁ often grazes zero, so the plasmon can be many eV wide, and another zero could have counted. Its energy hasn't been tested against measurement."], "structure": {"cell": {"a": 9.484, "c": 13.921}, "sites": [["La", "6c", 0, 0, 0.3404], ["Ag", "18f", 0.2961, 0, 0], ["Ag", "18h", 0.1612, 0.8388, 0.1822], ["Al", "6c", 0, 0, 0.0963], ["Al", "9d", 0.5, 0, 0.5]], "relaxed_in": "r²SCAN", "starting_structure": "a calculated one from the Alexandria database"}, "values": {"unscreened_plasma_energy_of_free_electrons_eV": 3.89, "least_unscreened_plasma_energy_over_polarisations_eV": 3.56, "polarisation_of_plasmon_and_onset": "across c", "lowest_plasmon_eV": 10.29, "interband_onset_eV": null, "reflectance_percent": {"450 nm": 54, "550 nm": 61, "633 nm": 64, "650 nm": 65}, "permittivity_at_633_nm": {"ε1": -9.4, "ε2": 15}, "interband_ε2": {"0.5 eV": 113, "0.75 eV": 77, "1 eV": 42, "1.25 eV": 27, "1.5 eV": 19, "2 eV": 14, "3 eV": 9.5, "5 eV": 5.5}, "plasmonic_quality_−ε1/ε2_at_633_nm": 0.64, "colour_CIELAB": {"L*": 82, "a*": 2, "b*": 6, "C*": 7}, "sunlight_absorbed_by_an_opaque_piece_percent": 32, "daylight_through_a_10_nm_film_percent": 32, "width_of_hyperbolic_range_eV": 0.0, "absorption_of_a_small_sphere_in_water_um2_per_um3": {"400 to 700 nm": 22, "700 to 1350 nm": 4.4}, "mean_interband_ε2_from_800_to_2500_nm": 51}, "ground_state": {"method": "r²SCAN", "program": "dft", "energy_above_hull_meV_per_atom": 40, "magnetic_order": "none"}, "notes_on_the_results": {"notes": ["The free electrons' plasma energy is 3.89 eV (4.0 across c and 3.6 along c). The plasmon is given for light polarised across c, where the crystal conducts best. With the transitions between bands, the lowest plasmon lies at 10.29 eV, where that polarisation's ε₁ rises through zero and ε₂, with the free electrons' part, is 1.4.", "For light polarised across c, the ε₂ of the transitions between bands is already over 1 at 0.3 eV, the lowest energy that is looked at, so no onset is given. A clear window, in which it stays under 1 just above the plasmon, is looked for only where the plasmon lies under 5 eV.", "At 633 nm, depending on the polarisation, it reflects 68% across c and 58% along c, a contrast of 10 points.", "The absorption of a small sphere of it in water has no strong, clear peak between 0.5 and 5 eV, but rises to 94 μm² per μm³ by 5 eV. The sphere's plasmon needs ε₁ near −3.5 and a small ε₂."]}, "run_times": {"this_property": ["r²SCAN single point with independent-particle optics (19 atoms, 175 k-points, 264 bands, k·p interpolation between the k-points): 8.3 min on 4 vCPUs (Intel Xeon)."]}}